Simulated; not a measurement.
{"formula": "C14H10O2N4", "space_group": "P-1", "property": "electric field gradients and quadrupole couplings", "method": {"name": "r²SCAN+rVV10", "program": "dft", "known_error": "In our tests on 74 crystals, 83 quadrupole couplings of various elements lay typically 10% from the measured ones, and within 25% four times in five, though small ones can be far off."}, "notes": ["The gradients are for atoms at rest. Vzz is the tensor's principal value of largest size. A coupling is the size of eQVzz/h, for the isotope's tabulated quadrupole moment Q (Stone, IAEA, INDC(NDS)-0833, 2021). A site's number counts its element's sites in the structure's order.", "Our tests had no ²H, and no ¹⁴N in a molecule. Where water or a CH₃, NH₃ or NH₄ group turns, a measured coupling is an average, and can be far smaller.", "The remaining notes are on the crystal's structure and ground state.", "In a crystal of molecules, the gap in r²SCAN+rVV10 was typically 35 to 45% narrower than by G₀W₀ in our tests."], "caution": "Some of these results are doubtful; see the notes after them.", "values": {"sites": {"C1": {"Vzz_1e21_V_per_m2": 2.6, "asymmetry": 0.11}, "C2": {"Vzz_1e21_V_per_m2": 2.46, "asymmetry": 0.14}, "C3": {"Vzz_1e21_V_per_m2": -3.57, "asymmetry": 0.75}, "C4": {"Vzz_1e21_V_per_m2": 3.19, "asymmetry": 0.77}, "C5": {"Vzz_1e21_V_per_m2": -3.04, "asymmetry": 0.06}, "C6": {"Vzz_1e21_V_per_m2": 2.08, "asymmetry": 0.86}, "C7": {"Vzz_1e21_V_per_m2": 2.3, "asymmetry": 0.73}, "H1": {"Vzz_1e21_V_per_m2": 2.74, "asymmetry": 0.07, "isotope": "2H", "quadrupole_coupling_size_MHz": 0.189, "highest_NQR_line_MHz": 0.145}, "H2": {"Vzz_1e21_V_per_m2": 2.75, "asymmetry": 0.06, "isotope": "2H", "quadrupole_coupling_size_MHz": 0.19, "highest_NQR_line_MHz": 0.146}, "H3": {"Vzz_1e21_V_per_m2": 2.94, "asymmetry": 0.07, "isotope": "2H", "quadrupole_coupling_size_MHz": 0.203, "highest_NQR_line_MHz": 0.156}, "H4": {"Vzz_1e21_V_per_m2": 2.7, "asymmetry": 0.08, "isotope": "2H", "quadrupole_coupling_size_MHz": 0.187, "highest_NQR_line_MHz": 0.144}, "H5": {"Vzz_1e21_V_per_m2": 2.86, "asymmetry": 0.09, "isotope": "2H", "quadrupole_coupling_size_MHz": 0.198, "highest_NQR_line_MHz": 0.153}, "O": {"Vzz_1e21_V_per_m2": 17.4, "asymmetry": 0.63, "isotope": "17O", "quadrupole_coupling_size_MHz": 10.8, "highest_NQR_line_MHz": 3.03}, "N1": {"Vzz_1e21_V_per_m2": -9.43, "asymmetry": 0.22, "Vzz_axis": "at 58° to its shortest bond (to C)", "isotope": "14N", "quadrupole_coupling_size_MHz": 4.66, "highest_NQR_line_MHz": 3.75}, "N2": {"Vzz_1e21_V_per_m2": -10.5, "asymmetry": 0.47, "Vzz_axis": "at 59° to its shortest bond (to C)", "isotope": "14N", "quadrupole_coupling_size_MHz": 5.2, "highest_NQR_line_MHz": 4.51}}}, "structure": {"cell": {"a": 5.83, "b": 6.36, "c": 8.048, "alpha": 72.55, "beta": 88.55, "gamma": 81.89}, "sites": [["C", "2i", 0.0614, 0.2765, 0.0959], ["C", "2i", 0.136, 0.6593, 0.0102], ["C", "2i", 0.1946, 0.4373, 0.1044], ["C", "2i", 0.1916, 0.2416, 0.6277], ["C", "2i", 0.3897, 0.309, 0.377], ["C", "2i", 0.398, 0.1864, 0.7218], ["C", "2i", 0.3987, 0.7484, 0.5298], ["H", "2i", 0.0249, 0.2395, 0.6907], ["H", "2i", 0.1127, 0.1048, 0.1729], ["H", "2i", 0.2455, 0.7792, 0.02], ["H", "2i", 0.2342, 0.7406, 0.5964], ["H", "2i", 0.3994, 0.1408, 0.863], ["O", "2i", 0.401, 0.3768, 0.2012], ["N", "2i", 0.1874, 0.3031, 0.4534], ["N", "2i", 0.3968, 0.809, 0.3574]], "relaxed_in": "r²SCAN+rVV10", "starting_structure": "a measured one from the Crystallography Open Database"}, "ground_state": {"method": "r²SCAN+rVV10", "program": "dft", "energy_above_hull_meV_per_atom": 297, "magnetic_order": "none"}, "notes_on_the_results": {"notes": ["By Löwdin's projections, N1's p orbital along the axis of Vzz holds 1.60 electrons, and the two across it 1.15 each on average; N2's p orbital along the axis of Vzz holds 1.62 electrons, and the two across it 1.12 each on average. These counts move charge from anions to cations, so they compare only between sites with like neighbours, and to about 0.03 electron. In our tests such counts followed large changes of a gradient, but not always those of about 10%.", "Where the asymmetry is near 1, Vzz's sign and axis say little.", "The remaining notes are on the crystal's structure and ground state.", "Its volume ends 7% smaller than in the measured structure from which it began. The calculation leaves out thermal and zero-point expansion."]}, "run_times": {"this_property": ["r²SCAN+rVV10 single point with electric field gradients (30 atoms, 144 k-points): 12 s on 16 vCPUs (AMD EPYC).", "r²SCAN+rVV10 single point (30 atoms, 144 k-points): 19 s on 16 vCPUs (AMD EPYC).", "Together these used 8.3 vCPU-minutes."]}}